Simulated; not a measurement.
{"formula": "CsAg2RuBr8", "space_group": "P-1", "property": "Bader charges", "method": {"name": "r²SCAN+rVV10, with Bader's analysis of the density", "program": "our DFT code", "known_error": "In our tests on over 100 crystals, our DFT code's and VASP's mean charges of an element differed by 0.01 e in the median, and by about 0.3 e at most, in perchlorates, where our DFT code's match a calculation with all the electrons."}, "notes": ["Sites are numbered by element in the order of the structure's list, and are given only where an element's atoms differ by 0.05 e or more.", "A Bader charge is not an oxidation state: in a salt it's usually smaller, and in an alloy it also counts how the atoms share the space.", "Our own script averages the atoms' charges, and gives any maximum of the density on a bond between two like atoms of a non-metal or metalloid to those atoms.", "Electrons between the atoms, as in an electride, count as an atom's unless the density has a maximum there.", "The remaining notes are on the crystal's structure and ground state.", "Without a U, r²SCAN+rVV10 can turn an insulating oxide or halide with moments into a metal.", "r²SCAN+rVV10 can give a metal moments that are too large, or that the real one lacks, and can choose the wrong order."], "caution": "The crystal's structure or ground state is in some doubt; see the notes after the results.", "values": {"mean_charges_e": {"Cs": 0.87, "Ag": 0.54, "Ru": 1.08, "Br": -0.38}, "charges_of_unlike_sites_e": {"Br1": -0.35, "Br2": -0.35, "Br3": -0.36, "Br4": -0.46}, "mean_basin_volumes_Å3": {"Cs": 39.4, "Ag": 20.8, "Ru": 13.8, "Br": 32.2}}, "structure": {"cell": {"a": 6.826, "b": 6.482, "c": 9.401, "alpha": 72.98, "beta": 80.11, "gamma": 62.54}, "sites": [["Cs", "1a", 0, 0, 0], ["Ag", "2i", 0.4233, 0.3361, 0.3274], ["Ru", "1b", 0, 0, 0.5], ["Br", "2i", 0.145, 0.6611, 0.7178], ["Br", "2i", 0.2081, 0.1828, 0.57], ["Br", "2i", 0.3194, 0.7901, 0.3413], ["Br", "2i", 0.3786, 0.305, 0.0704]], "relaxed_in": "r²SCAN+rVV10", "starting_structure": "a calculated one from the Alexandria database"}, "ground_state": {"method": "r²SCAN+rVV10", "program": "our DFT code", "energy_above_hull_meV_per_atom": 68, "magnetic_order": "antiferromagnetic"}, "notes_on_the_results": {"notes": ["The remaining notes are on the crystal's structure and ground state.", "The crystal's relaxation moved far from the starting structure.", "Started from a learned potential's guess instead, DFT relaxes the crystal into another form, with space group P-1 and 29.17 Å³ per atom, which is 10 meV per atom lower, and which the energy above the hull doesn't count.", "The ground state leaves out spin–orbit coupling, which is strong on Ru, and can change or remove the moments, and with them the order and any gap."]}, "run_times": {"this_property": ["Our DFT code, r²SCAN+rVV10 single point with Bader charges (24 atoms, 128 k-points, spin-polarised): 4.9 min on 16 vCPUs (Intel Xeon)."]}}